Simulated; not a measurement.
{"formula": "BaNiF6", "space_group": "R-3m", "property": "Seebeck coefficient against doping and temperature", "of": {"carriers": "holes"}, "method": {"name": "Boltzmann equation at a constant relaxation time, on HSE06's bands with spin–orbit coupling", "program": "The DFT code and BoltzTraP2 26.3.1", "known_error": "In our only tests with gaps over 1 eV in r²SCAN, on three oxides and TiCoSb, whose gaps reach 2.2 eV, it fell short of all 14 measured coefficients, typically by a third. Our tests had bands that were fitted to HSE06's levels at fewer k-points."}, "notes": ["Each mass is that of one parabolic band with as many holes and the same conductivity or Seebeck coefficient.", "The values without an axis are for grains of all orientations side by side.", "While one sign of carrier conducts, the coefficient depends on how the relaxation time changes with energy, and not on its length. The second set of values has scattering in proportion to the density of states, which in doped crystals missed measurements by more, nearly always falling short, and sometimes had the wrong sign.", "Doping only moves the Fermi level in the static crystal's bands, which is crude at 10²¹ per cm³. Phonon drag and polarons are left out, and whether the crystal can be so doped or so heated isn't calculated.", "The remaining notes are on the crystal's structure and ground state.", "In a compound of low-spin Fe, Co or Ni without moments, the gap in r²SCAN+U can be too wide as well as too narrow."], "caution": "Some of these results are doubtful; see the notes after them.", "values": {"net_doping_per_cm3": [1e+18, 1e+19, 1e+20, 1e+21], "seebeck_coefficient_microvolt_per_K": {"300 K": [668, 470, 276, 110], "600 K": [769, 571, 374, 188], "900 K": [835, 637, 439, 247]}, "seebeck_coefficient_with_scattering_by_density_of_states_microvolt_per_K": {"300 K": [614, 416, 222, 55], "600 K": [702, 504, 306, 117], "900 K": [762, 564, 366, 171]}, "seebeck_coefficient_by_axis_microvolt_per_K": {"a": {"300 K": [669, 471, 276, 110], "600 K": [769, 570, 374, 187], "900 K": [832, 634, 436, 244]}, "c": {"300 K": [664, 466, 271, 106], "600 K": [773, 575, 378, 196], "900 K": [855, 656, 459, 270]}}, "conductivity_over_relaxation_time_1e18_per_ohm_m_s": {"300 K": [0.0078, 0.078, 0.77, 6.8], "600 K": [0.0053, 0.053, 0.52, 4.6], "900 K": [0.0035, 0.035, 0.34, 3.1]}, "conductivity_over_relaxation_time_by_axis_1e18_per_ohm_m_s": {"a": {"300 K": [0.01, 0.1, 1.0, 9.0], "600 K": [0.0071, 0.071, 0.7, 6.1], "900 K": [0.0046, 0.046, 0.45, 4.1]}, "c": {"300 K": [0.0028, 0.028, 0.27, 2.3], "600 K": [0.0019, 0.019, 0.18, 1.6], "900 K": [0.0013, 0.013, 0.13, 1.2]}}, "fermi_level_below_the_valence_band_top_eV": {"300 K": [-0.14, -0.08, -0.01, 0.08], "600 K": [-0.34, -0.22, -0.1, 0.03], "900 K": [-0.59, -0.41, -0.23, -0.04]}, "conductivity_mass_in_electron_masses": {"300 K": [3.6, 3.6, 3.7, 4.2], "600 K": [5.3, 5.3, 5.4, 6.1], "900 K": [8.1, 8.1, 8.2, 9.0]}, "seebeck_mass_in_electron_masses": {"300 K": [3.9, 3.9, 3.9, 4.0], "600 K": [4.2, 4.2, 4.2, 4.3], "900 K": [4.7, 4.7, 4.7, 4.8]}, "highest_power_factor_over_relaxation_time_1e10_W_per_m_K2_s": {"300 K": 8.5, "600 K": 16, "900 K": 19}, "doping_at_that_power_factor_per_cm3": {"300 K": 6e+20, "600 K": 1e+21, "900 K": 1e+21}, "seebeck_coefficient_at_that_power_factor_microvolt_per_K": {"300 K": 140, "600 K": 188, "900 K": 247}, "gap_of_these_bands_eV": 4.06}, "structure": {"cell": {"a": 7.32, "c": 6.966}, "sites": [["Ba", "3a", 0, 0, 0], ["Ni", "3b", 0, 0, 0.5], ["F", "18h", 0.1126, 0.8874, 0.6518]], "relaxed_in": "r²SCAN+U (U = 2.4 eV on Ni)", "starting_structure": "a calculated one from the Materials Project"}, "ground_state": {"method": "r²SCAN+U", "program": "dft", "energy_above_hull_meV_per_atom": 0, "magnetic_order": "none"}, "notes_on_the_results": {"notes": ["HSE06's levels were calculated at every k-point. A rough fit to them, from r²SCAN's bands, served only to choose the first of those k-points.", "The bands have a gap of 4.06 eV, against a gap of 2.19 eV in r²SCAN with spin–orbit coupling.", "Within 0.3 eV of their top, the valence bands have maxima at Γ (one valley) and at a point near k = (0.11, 0.36, 0.32) (6 valleys, 0.29 eV lower). Here k is in the reciprocal axes of the conventional cell. Valleys with a barrier of under 15 meV between them count as one. Where two bands cross, the interpolation can make the crossing look like a valley.", "The sums count the calculated bands' states within 1.2 eV of the band edges, with BoltzTraP2's limit on the Fermi function's argument (fd._FD_XMAX) set to 60. For the second set, our script finds the mean squared velocity at each energy in bins of 0.005 meV, on up to eight randomly shifted k-meshes.", "BoltzTraP2 interpolated the bands from 163 k-points that symmetry leaves distinct, and misses further points near the edges by about 1 meV. As a check, the sums were repeated with those further points in the interpolation, with other random shifts. That changes the given tables of Seebeck coefficients and conductivities by 1% or less, with a coefficient's size taken as at least 86 μV/K and at most 500.", "The highest power factor is sought among the dopings of 10¹⁷ to 10²¹ per cm³ that give the coefficient the carriers' own sign, and leave the Fermi level within 0.5 eV of the gap. At 600 and 900 K it is still rising at one of those limits.", "The remaining notes are on the crystal's structure and ground state.", "Learned potentials relaxed some other structures of this formula and put them higher, and DFT didn't calculate them, so one may still be lower."]}, "run_times": {"this_property": ["r²SCAN single point, 2 runs (8 atoms): 10 s (100 k-points) and 16 s (325 k-points) on 4 vCPUs (AMD EPYC).", "r²SCAN single point with band energies, 2 runs (8 atoms, 100 k-points): 11 s (bands at 8 k-points) and 19 s (bands at 83 k-points) on 4 vCPUs (AMD EPYC).", "r²SCAN+SOC single point with band energies, 2 runs (8 atoms, 100 k-points): 8 s (bands at 47 k-points) and 17 s (bands at 136 k-points) on 16 vCPUs (AMD EPYC).", "r²SCAN+SOC single point with band energies, 2 runs (8 atoms, 100 k-points): 23 s (bands at 24 k-points) and 30 s (bands at 12 k-points) on 4 vCPUs (AMD EPYC).", "Gaussian-process model of a hybrid's correction to the bands, 5 runs: 2 to 6 s each on 4 vCPUs (AMD EPYC), summing to 20 s.", "HSE06+SOC single point with band energies, 5 runs (8 atoms, 54 k-points, light settings): from 51 s (bands at 19 k-points) to 4.0 min (bands at 195 k-points) on 16 vCPUs, summing to 8.3 min.", "BoltzTraP2, band interpolation and Boltzmann transport, 2 runs (8 atoms, 12 bands): 24 s (163 irreducible k-points) and 25 s (195 irreducible k-points) on 4 vCPUs (Intel Xeon).", "BoltzTraP2, band interpolation and search for valleys (8 atoms, 12 bands, 163 irreducible k-points): 3 s on 4 vCPUs (Intel Xeon).", "Together these used 2.5 vCPU-hours."]}}